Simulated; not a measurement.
{"formula": "Bi2Mo3O12", "space_group": "P2_1/c", "property": "the band gap as a Kohn–Sham gap plus an explicit derivative discontinuity", "method": {"name": "the GLLB-SC potential, starting from the crystal as relaxed in r²SCAN", "program": "GPAW 26.7.0", "run_in": "GLLB-SC", "in_general": "Kuisma and colleagues' potential (2010) models exact exchange, and jumps when an electron is added. It runs self-consistently on the ground state's structure, in any antiferromagnetic order, without spin–orbit coupling. Against measured gaps (Tran and Blaha's list, 2017), at measured cells, ours err by 0.35 eV without bias for 29 common s–p semiconductors. They average 0.8 eV too high for 19 wide-gap insulators, and 0.9 too low for four copper(I) compounds. GPAW gives the levels and the discontinuity, and our own scripts find the band edges. Any check in JDFTx uses pseudopotentials from an atomic solver of our own, since it can't read GPAW's files."}, "values": {"band_gap_in_GLLB-SC_in_eV": 4.03, "excess_of_the_least_direct_gap_over_the_band_gap_in_GLLB-SC_in_eV": 0.03}, "structure": {"cell": {"a": 7.709, "b": 11.463, "c": 11.951, "beta": 114.61}, "sites": [["Bi", "4e", 0.09, 0.1294, 0.4181], ["Bi", "4e", 0.2634, 0.6329, 0.7562], ["Mo", "4e", 0.0435, 0.6139, 0.4191], ["Mo", "4e", 0.2601, 0.1321, 0.8006], ["Mo", "4e", 0.4241, 0.6501, 0.1073], ["O", "4e", 0.0444, 0.2087, 0.8007], ["O", "4e", 0.0606, 0.0542, 0.2394], ["O", "4e", 0.1276, 0.2108, 0.0783], ["O", "4e", 0.1345, 0.5493, 0.5777], ["O", "4e", 0.1564, 0.0584, 0.6603], ["O", "4e", 0.2219, 0.6962, 0.1489], ["O", "4e", 0.2319, 0.7043, 0.4328], ["O", "4e", 0.2962, 0.5606, 0.9791], ["O", "4e", 0.3035, 0.0289, 0.9111], ["O", "4e", 0.3754, 0.2069, 0.4284], ["O", "4e", 0.4568, 0.0503, 0.2799], ["O", "4e", 0.4881, 0.185, 0.7973]], "relaxed_in": "r²SCAN", "starting_structure": "a calculated one from the Materials Project"}, "notes_on_the_results": {"notes": ["Band gap in GLLB-SC, by GPAW, on the structure that r²SCAN gave: 4.03 eV, indirect, from a point near k = (0.1, 0, 0.4) to Γ. At their nearest, the two edges' k-points lie 0.28 Å⁻¹ apart. The least direct gap is 4.06 eV, at a point near k = (0.09, 0, 0.26). Here k is in the reciprocal axes of the conventional cell.", "The Kohn–Sham levels lie 3.10 eV apart, and the derivative discontinuity raises the empty ones by 0.93 eV.", "Band gap in r²SCAN itself, by our DFT code in the ground state: 2.90 eV, indirect, from a point near k = (0.17, 0, 0.33) to a point near k = (0.03, 0, 0.11)."]}, "run_times": {"this_calculation": ["GPAW, GLLB-SC ground state and band-edge search (68 atoms, 12 k-points): 8.3 h on 32 vCPUs (AMD EPYC)."]}}